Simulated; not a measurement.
{"formula": "MoPd12Ga3", "space_group": "P4/mmm", "property": "electric field gradients and quadrupole couplings", "method": {"name": "r²SCAN", "program": "our DFT code", "known_error": "In our tests on 74 crystals, none a known magnet or with a U, 83 quadrupole couplings lay typically 10% from the measured ones, but small ones can be far off, and in four salts with nearly degenerate d orbitals Fe's Mössbauer splittings were mostly 1.6 to 3 times too large."}, "notes": ["The gradients are for atoms at rest. Vzz is the tensor's principal value of largest size. A coupling is the size of eQVzz/h, for the isotope's tabulated quadrupole moment Q (Stone, IAEA, INDC(NDS)-0833, 2021). A site's number counts its element's sites in the structure's order.", "The gradients are those of the magnetic state, whose order, uneven filling of the orbitals or slight distortion can give a site a gradient or an asymmetry that the structure's symmetry forbids. Where it makes a site's atoms differ, the largest is given. An NQR line leaves out the hyperfine field of that order, which would split it."], "caution": "Some of these results are doubtful; see the notes after them.", "structure": {"cell": {"a": 3.885, "c": 15.605}, "sites": [["Mo", "1a", 0, 0, 0], ["Pd", "1c", 0.5, 0.5, 0], ["Pd", "1d", 0.5, 0.5, 0.5], ["Pd", "2h", 0.5, 0.5, 0.2481], ["Pd", "4i", 0, 0.5, 0.1223], ["Pd", "4i", 0, 0.5, 0.3751], ["Ga", "1b", 0, 0, 0.5], ["Ga", "2g", 0, 0, 0.2586]], "relaxed_in": "r²SCAN", "starting_structure": "a calculated one from the Alexandria database"}, "values": {"sites": {"Mo": {"Vzz_1e21_V_per_m2": 1.27, "asymmetry": 0.0, "isotope": "95Mo", "quadrupole_coupling_size_MHz": 0.676, "highest_NQR_line_MHz": 0.203}, "Pd1": {"Vzz_1e21_V_per_m2": -7.9, "asymmetry": 0.0, "isotope": "105Pd", "quadrupole_coupling_size_MHz": 126, "highest_NQR_line_MHz": 37.8}, "Pd2": {"Vzz_1e21_V_per_m2": -5.8, "asymmetry": 0.0, "isotope": "105Pd", "quadrupole_coupling_size_MHz": 92.6, "highest_NQR_line_MHz": 27.8}, "Pd3": {"Vzz_1e21_V_per_m2": -6.66, "asymmetry": 0.0, "isotope": "105Pd", "quadrupole_coupling_size_MHz": 106, "highest_NQR_line_MHz": 31.9}, "Pd4": {"Vzz_1e21_V_per_m2": -7.96, "asymmetry": 0.11, "isotope": "105Pd", "quadrupole_coupling_size_MHz": 127, "highest_NQR_line_MHz": 38.0}, "Pd5": {"Vzz_1e21_V_per_m2": -6.3, "asymmetry": 0.15, "isotope": "105Pd", "quadrupole_coupling_size_MHz": 101, "highest_NQR_line_MHz": 30.0}, "Ga1": {"Vzz_1e21_V_per_m2": 0.27, "asymmetry": 0.0, "Vzz_axis": "along c", "isotope": "69Ga", "quadrupole_coupling_size_MHz": 1.1, "highest_NQR_line_MHz": 0.552}, "Ga2": {"Vzz_1e21_V_per_m2": 0.44, "asymmetry": 0.0, "Vzz_axis": "along c", "isotope": "69Ga", "quadrupole_coupling_size_MHz": 1.84, "highest_NQR_line_MHz": 0.92}}}, "ground_state": {"method": "r²SCAN", "program": "our DFT code", "energy_above_hull_meV_per_atom": 38, "magnetic_order": "ferromagnetic", "kind_of_order_is_decided_in_this_method": false}, "notes_on_the_results": {"notes": ["By Löwdin's projections, Ga1's p orbital along the axis of Vzz holds 0.68 electrons, and the two across it 0.68 each on average; Ga2's p orbital along the axis of Vzz holds 0.71 electrons, and the two across it 0.69 each on average. These counts move charge from anions to cations, so they compare only between sites with like neighbours, and to about 0.03 electron. In our tests an imbalance of under 0.2 electron followed the gradient poorly.", "The gradient at Pd1, Pd2, Pd3, Pd4 and Pd5 is what is left of large parts that cancel. In our repeats of gradients over 0.3 × 10²¹ V/m² that passed our other checks, our DFT code's and VASP's sizes differed by over a quarter at 3 of 36 sites of Pd and 12 of 55 of Pt.", "At Mo, Pd1, Pd2, Pd3, Pd4 and Pd5, a coarser mesh of k-points may change the gradient by up to a quarter, or by 0.04 × 10²¹ V/m² where it is small.", "The remaining notes are on the crystal's structure and ground state.", "The magnetic order is undecided, since the lowest states are too close to rank with confidence. DFT often gives a metal weak moments that the real one lacks, so this one's may not be real."]}, "run_times": {"this_property": ["Our DFT code, r²SCAN single point with electric field gradients, 2 runs (16 atoms, spin-polarised): 29 s (392 k-points) and 89 s (768 k-points) on 16 vCPUs.", "Our DFT code, r²SCAN single point (16 atoms, 1,152 k-points, spin-polarised): 78 s on 16 vCPUs (AMD EPYC).", "Together these used 52 vCPU-minutes."]}}